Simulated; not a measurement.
{"formula": "BaHo2O4", "space_group": "Pnma", "property": "large polarons", "method": {"name": "r²SCAN, by Fröhlich's model and Feynman's solution of it, from the band masses, the Born charges and the vibrations at Γ", "program": "our DFT code", "known_error": "In our tests on six simple semiconductors and halides, the electrons' coupling lay within 20% of the value that follows from measurements in five (listed by Devreese, arXiv:cond-mat/0004497) and was half of it in CuCl (whose measured phonon we took from memory), and holes, edges of d or f bands and compounds of Pb, Bi or Po weren't tested; none of those tests used our PAW files with 4f in the core."}, "notes": ["With 4f held in the core, the band edges are those of the other electrons, and the real crystal may have a 4f level between them.", "Masses are in electron masses, at the polar phonons' energy from each band edge, and α is the Fröhlich coupling. The model leaves out short-range forces, which can trap a carrier whatever its α.", "The remaining notes are on the crystal's structure and ground state.", "Ho is calculated as trivalent, with its 4f electrons held in the core, so their moment and levels are left out. Its PAW file is pslibrary's, regenerated with an added f projector that was set by agreement with VASP.", "The gap in r²SCAN is usually too narrow, but the 4f levels that are left out, above all Pr's and Tb's, can really lie inside a wide gap, and make the real one narrower still."], "caution": "The crystal's structure or ground state is in some doubt; see the notes after the results.", "structure": {"cell": {"a": 10.371, "b": 3.432, "c": 12.053}, "sites": [["Ba", "4c", 0.2469, 0.25, 0.1492], ["Ho", "4c", 0.0736, 0.25, 0.3891], ["Ho", "4c", 0.0779, 0.25, 0.8913], ["O", "4c", 0.0701, 0.25, 0.5742], ["O", "4c", 0.2905, 0.25, 0.8423], ["O", "4c", 0.385, 0.25, 0.518], ["O", "4c", 0.4813, 0.25, 0.2828]], "relaxed_in": "r²SCAN", "starting_structure": "a calculated one from the Materials Project"}, "values": {"electron_frohlich_coupling": 2.32, "electron_polaron_binding_meV": 152, "electron_polaron_mass_m_e": 1.0, "hole_frohlich_coupling": 4.59, "hole_polaron_binding_meV": 311, "hole_polaron_mass_m_e": 11, "mean_longitudinal_polar_phonon_meV": 64}, "ground_state": {"method": "r²SCAN", "program": "our DFT code", "energy_above_hull_meV_per_atom": 0, "magnetic_order_without_4f_moments": "none"}, "notes_on_the_results": {"notes": ["ε∞ is 4.03 and ε₀ is 17.7, and 1/ε∞ − 1/ε₀, as a mean over directions, is 0.192. The longitudinal polar modes that screen most lie at about 63 meV.", "Electrons, at Γ: the conductivity mass is 0.63, and α uses ⟨√m⟩² = 0.67. Summed over the polar modes, α is 2.32, and with a mean phonon of 63 meV the length √(ħ/2mω) is 9.5 Å. The polaron is bound by 152 meV, and its mass is 1.0.", "Holes, at Γ: the conductivity mass is 2.9, and α uses ⟨√m⟩² = 2.6. Summed over the polar modes, α is 4.59, and with a mean phonon of 63 meV the length √(ħ/2mω) is 4.8 Å. The polaron is bound by 311 meV, and its mass is 11. With the band's anisotropy, the coupling adds to the polaron's mass, to first order, as α = 5.05 would in a round band. By direction and band, the masses run from about 1.5 to 7.1 or more, so one mass stands for them only roughly. So heavy a carrier, with so short a length, may really be a small polaron, which this model doesn't describe. The band is no ellipsoid, and by a rough estimate its warping could change the polaron's mass by a tenth to a fifth.", "Each band within 0.12 eV of an edge is calculated out to 0.4 Å⁻¹ from it, and interpolated smoothly between the calculated directions. The conductivity mass is from the carriers' mean squared speed in those bands, by Boltzmann's weights. Their kT is set to two fifths of the phonons' energy, so that a parabolic band's current would be carried at that energy.", "For the coupling and the range of masses, a band is taken as a parabola in each direction, which understates α and the polaron's mass where it flattens further out. Where it doesn't reach the phonons' energy, the parabola is fitted where it comes nearest to that, and is rough. In the coupling, a split-off band counts by its Boltzmann factor at 300 K, or is left out if it's over 0.04 eV away and flat in some direction. A polaron's mass is the conductivity mass times the factor that Feynman's whole solution gives for the ellipsoid that best fits its band.", "The remaining notes are on the crystal's structure and ground state.", "Learned potentials relaxed some other structures of this formula and put them higher, and DFT didn't calculate them, so one may still be lower."]}, "run_times": {"this_property": ["Our DFT code, r²SCAN DFPT Γ-point phonons, permittivity and Born charges with their ground state (28 atoms, 24 k-points, 24-point k-mesh for the field's response in a reduced basis): 13 min on 16 vCPUs (AMD EPYC).", "Our DFT code, r²SCAN single point with band energies (28 atoms, 24 k-points, bands at 56 k-points): 14 s on 16 vCPUs (AMD EPYC).", "Our DFT code, r²SCAN single point with band energies (28 atoms, 24 k-points, bands at 169 k-points): 90 s on 16 vCPUs (Intel Xeon).", "Together these used 3.9 vCPU-hours."]}}